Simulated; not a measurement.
{"formula": "Cu3Au3Zn2", "space_group": "Immm", "property": "Bader charges", "method": {"name": "r²SCAN, with Bader's analysis of the density", "program": "our DFT code", "known_error": "In our tests on over 100 crystals, our DFT code's and VASP's mean charges of an element differed by 0.01 e in the median, and by about 0.3 e at most, in perchlorates, where our DFT code's match a calculation with all the electrons."}, "notes": ["Sites are numbered by element in the order of the structure's list, and are given only where an element's atoms differ by 0.05 e or more.", "A Bader charge is not an oxidation state: in a salt it's usually smaller, and in an alloy it also counts how the atoms share the space.", "Our own script averages the atoms' charges, and gives any maximum of the density on a bond between two like atoms of a non-metal or metalloid to those atoms.", "Electrons between the atoms, as in an electride, count as an atom's unless the density has a maximum there.", "The values leave out spin–orbit coupling."], "structure": {"cell": {"a": 3.741, "b": 3.969, "c": 15.426}, "sites": [["Cu", "2a", 0, 0, 0], ["Cu", "4j", 0.5, 0, 0.3739], ["Au", "2c", 0.5, 0.5, 0], ["Au", "4j", 0.5, 0, 0.1311], ["Zn", "4i", 0, 0, 0.2526]], "relaxed_in": "r²SCAN", "starting_structure": "a calculated one from the Alexandria database"}, "values": {"mean_charges_e": {"Cu": 0.26, "Au": -0.54, "Zn": 0.42}, "charges_of_unlike_sites_e": {"Cu1": 0.32, "Cu2": 0.22, "Au1": -0.39, "Au2": -0.61}, "mean_basin_volumes_Å3": {"Cu": 11.6, "Au": 18.8, "Zn": 11.8}}, "ground_state": {"method": "r²SCAN", "program": "our DFT code", "energy_above_hull_meV_per_atom": 21, "magnetic_order": "none"}, "run_times": {"this_property": ["Our DFT code, r²SCAN single point with Bader charges (8 atoms, 800 k-points): 45 s on 4 vCPUs (AMD EPYC)."]}}